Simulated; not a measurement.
{"formula": "Hf2Cr4Zn3C3", "space_group": "C2/c", "property": "altermagnetism and spin splitting", "method": {"name": "r²SCAN", "program": "dft", "known_error": "Its classing of a given order agreed with a second analysis for all 137 antiferromagnets in our tests, so it is as sure as the calculated order and structure."}, "notes": ["The values leave out spin–orbit coupling.", "The remaining notes are on the crystal's structure and ground state.", "r²SCAN puts the magnetic metals Cr, Fe and Co too low in energy beside many of their compounds, so one that has been made can seem unstable, most of all where that element is among its competing phases.", "r²SCAN can give a metal moments that are too large, or that the real one lacks, and can choose the wrong order."], "structure": {"cell": {"a": 8.967, "b": 5.172, "c": 13.234, "beta": 103.26}, "sites": [["Hf", "8f", 0.043, 0.0804, 0.8891], ["Cr", "8f", 0.1091, 0.4096, 0.076], ["Cr", "8f", 0.2278, 0.42, 0.4238], ["Zn", "4e", 0, 0.436, 0.25], ["Zn", "8f", 0.2413, 0.1565, 0.2516], ["C", "4c", 0.25, 0.25, 0], ["C", "8f", 0.0847, 0.2547, 0.5]], "relaxed_in": "r²SCAN", "starting_structure": "a calculated one from the Open Quantum Materials Database"}, "values": {"is_altermagnet": false, "largest_spin_moment_within_a_sphere_μB": 1.51, "best_other_order_less_best_altermagnet_meV_per_magnetic_atom": -52}, "ground_state": {"method": "r²SCAN", "program": "dft", "energy_above_hull_meV_per_atom": 68, "magnetic_order": "antiferromagnetic"}, "notes_on_the_results": {"notes": ["In the calculated order, spins are opposed in all of the Cr1–Cr1 pairs at 2.64 Å and in all of the Cr1–Cr2 pairs at 2.64 Å. An element's sites are numbered as they come in the structure. The real crystal's pattern can be another.", "It isn't an altermagnet, since an inversion takes one spin's atoms to the other's, which makes the two spins' bands the same at every k-point. Of the orders that were searched, the best altermagnet lies 52 meV per Cr higher. That compares the best order of each sort on the structure and k-points of the search's rougher runs, and so leaves out what each gains by relaxing."]}}